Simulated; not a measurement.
{"formula": "Ba3SiI2", "space_group": "Fddd", "property": "band gap under pressure", "method": {"name": "r²SCAN+rVV10, from cells of slightly less and more volume with the shape and atoms relaxed, at 0 K", "program": "dft", "known_error": "In our tests of r²SCAN on nine mostly stiff crystals without moments, the gap's dE/d ln V was on average 1.0 eV from the measured one and its dE/dP 7 meV per GPa, though a soft crystal's error per GPa can be many times that."}, "notes": ["The slopes leave out spin–orbit coupling, which can change them."], "caution": "The crystal's structure or ground state is in some doubt; see the notes after the results.", "structure": {"origin_choice": 2, "cell": {"a": 10.042, "b": 14.042, "c": 29.523}, "sites": [["Ba", "16e", 0.3347, 0.125, 0.125], ["Ba", "32h", 0.1099, 0.357, 0.2158], ["Si", "16g", 0.125, 0.125, 0.0408], ["I", "16g", 0.125, 0.125, 0.3789], ["I", "16g", 0.125, 0.125, 0.5479]], "relaxed_in": "r²SCAN+rVV10", "starting_structure": "a measured one from the Crystallography Open Database"}, "values": {"gap_slope_with_pressure_meV_per_GPa": -86.0, "gap_slope_with_log_volume_eV": 1.92, "least_direct_gap_slope_with_log_volume_eV": 1.79, "hydrostatic_bulk_modulus_GPa": 22.3}, "ground_state": {"method": "r²SCAN+rVV10", "program": "dft", "energy_above_hull_meV_per_atom": 0, "band_gap_eV": 0.28, "band_gap_with_spin_orbit_eV": 0.27, "magnetic_order": "none"}, "notes_on_the_results": {"notes": ["With 1% less and more volume (steps of 0.01 in ln V), and the shape and atoms relaxed, the pressure changes by +0.23 and −0.22 GPa, which is a bulk modulus of 22.3 GPa. Each 1% of volume changes a by 0.34%, b by 0.35% and c by 0.31%.", "The r²SCAN+rVV10 gap changes by −19 meV when squeezed and by +19 meV when stretched, so dE/d ln V is 1.92 eV and dE/dP is −86.0 meV per GPa.", "The least direct gap changes by −18 meV when squeezed and by +18 meV when stretched, so its dE/d ln V is 1.79 eV and its dE/dP is −80.5 meV per GPa.", "The remaining notes are on the crystal's structure and ground state.", "The ground state's band edges weren't searched for again with spin–orbit coupling, so its gap with that may be too wide.", "In r²SCAN+rVV10, a gap as narrow as this crystal's is often half the real one, or less."]}, "run_times": {"this_property": ["r²SCAN+rVV10 relaxation in a fixed cell, 6 runs (24 atoms, 48 k-points): from 21 s (1 step) to 45 s (4 steps) on 16 vCPUs (AMD EPYC), summing to 3.3 min.", "r²SCAN+rVV10 single point with band energies, 3 runs (24 atoms, 32 k-points, bands at 53 k-points): 39 to 49 s each on 16 vCPUs (AMD EPYC), summing to 2.3 min.", "Together these used 89 vCPU-minutes."]}}